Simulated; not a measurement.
{"formula": "Mo3Rh5", "space_group": "Amm2", "property": "plasma frequency and Fermi velocity", "method": {"name": "r²SCAN", "program": "The DFT code and BoltzTraP2 26.3.1", "known_error": "In our tests on 28 metals, its plasma frequencies missed the measured ones by 13% in the median and were mostly too high, most of all in the magnets Fe and FeSn, at 1.7 and 2.6 times the measured."}, "notes": ["BoltzTraP2 interpolated the bands from 806 irreducible k-points. The sums over the Fermi surface are at 300 K, without spin–orbit coupling. The plasma frequency is Drude's, unscreened. All electrons are taken to have one mean free path λ, which isn't calculated. Correlations that make electrons heavier are left out."], "values": {"plasma_frequency_eV": 4.18, "rms_fermi_velocity_1e5_m_per_s": 3.36, "resistivity_times_mean_free_path_1e-16_ohm_m2": 10.9, "lowest_plasma_frequency_eV": 3.39, "highest_plasma_frequency_eV": 4.54, "resistivity_times_mean_free_path_along_best_axis_1e-16_ohm_m2": 9.39, "resistivity_times_mean_free_path_along_worst_axis_1e-16_ohm_m2": 14.3}, "structure": {"cell": {"a": 4.371, "b": 5.453, "c": 9.56}, "sites": [["Mo", "2a", 0, 0, 0], ["Mo", "2a", 0, 0, 0.4949], ["Mo", "2b", 0.5, 0, 0.6653], ["Rh", "2b", 0.5, 0, 0.1641], ["Rh", "4d", 0, 0.2483, 0.2447], ["Rh", "4e", 0.5, 0.2477, 0.9132]], "relaxed_in": "r²SCAN", "starting_structure": "a calculated one, made by putting other elements into a structure from the Materials Project or the Crystallography Open Database and relaxing it with the learned potential PET-OMat"}, "ground_state": {"method": "r²SCAN", "program": "dft", "energy_above_hull_meV_per_atom": 23, "magnetic_order": "none"}, "notes_on_the_results": {"notes": ["The plasma frequency is 4.54 eV along b, 4.51 along c and 3.39 along a, with a root mean square of 4.18. On their own k-mesh, these sums have 0.84 states per eV and atom at the Fermi level.", "The resistivity times λ is 9.39 × 10⁻¹⁶ Ω m² along b, 10.2 along c and 14.3 along a, with a harmonic mean of 10.9."]}, "run_times": {"this_property": ["r²SCAN single point with band energies (8 atoms, 441 k-points, bands at 125 k-points): 27 s on 4 vCPUs (AMD EPYC).", "r²SCAN single point with band energies, 4 runs (8 atoms, 441 k-points): from 15 s (bands at 301 k-points) to 21 s (bands at 806 k-points) on 16 vCPUs (AMD EPYC), summing to 72 s.", "BoltzTraP2, band interpolation and Boltzmann transport, 3 runs (8 atoms, 9 bands): from 5 s (125 irreducible k-points) to 10 s (806 irreducible k-points) on 4 vCPUs (AMD EPYC), summing to 20 s.", "Together these used 22 vCPU-minutes."]}}